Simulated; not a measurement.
{"material": "HfO2, as a (011) film at +2% biaxial strain", "wanted": "its permittivity, stiffness and piezoelectric constants", "series": ["HfO2, in a cell of 32 formula units, as a film at +2% strain: the film's plane changes", "Fluorite oxides, in a cell of 32 formula units, as a (011) film at +2% strain: the host changes", "HfO2, in a cell of 32 formula units, as a (011) film: the strain changes"], "method": "Plane-wave PAW DFT in our DFT code, at 0 K, in a neutral periodic cell of 32 formula units, Hf32O64, with a smooth cutoff centred at 570 eV (510 in HSE06). Structures were searched with the learned potential PET-MAD, and relaxed on the forces of r²SCAN+rVV10. The film is a bulk cell with no surfaces, whose plane is held at this strain from the same composition's stress-free polar phase (positive is tensile). It can stretch and shear out of that plane. The other phases are clamped to that plane, each in the lowest of the orientations that fit it best. One that wasn't found may last in an orientation that fits less well. Values in r²SCAN, PBEsol and LDA are each relaxed again in that functional, on its own lattice. Gaps are between the last filled and the first empty level on four k-points that include Γ, after a search for lower electronic states, and HSE06's are on the r²SCAN+rVV10 structures. Optical permittivities and Born charges are by perturbation theory, on k-points that our DFT code refines. The ions' harmonic response, the stiffness and the Berry phases are by finite differences on the k-point (¼, ¼, ¼).", "definitions": "Permittivities are relative and at fixed strain, stiffnesses are at fixed field, and piezoelectric constants are the proper ones. All are those of one domain, with no part from moving walls, hopping defects or a change of phase. Axes 1, 2 and 3 are x, y and z, which lie along or near each cell's a, b and c. In the polar phase a is the long axis, and c points along the polarisation as counted from the fluorite structure. The tetragonal phase has a cell like the fluorite's, and its fourfold axis is that of its largest shift, which is usually a. d33f is along the normal of the film, with the plane across it clamped. A mean is a third of the trace. Stiffnesses are the slopes of the stress in the strained state, and C13 is that of σ3. The effective polar frequency is that at which one vibration with all the Born charges' strength would give the ions' part of the permittivity. The shifts are means along axis 3, for a field or a strain along it, and linearity is tested only there. Coordinations are Hoppe's effective ones.", "known_errors": ["Mean errors of r²SCAN+rVV10 against measurements at room temperature, with marks that were set beforehand: monoclinic and polar fluorites' static permittivity, 17% on 4 values (mark 25%); bulk yttria-stabilised zirconia's static permittivity, 21% on 4 values (mark 20%) and 44% on 1 change with doping, which misses; doped tetragonal and cubic films' static permittivity, 41% on 6 values (mark 25%), which misses; yttria-stabilised zirconia's optical permittivity, 9% on 1 value (mark 10%).", "For HfO2 and its alloys alone, the sizes were off by these amounts: static permittivity −31 to +145% (8 values).", "For ZrO2 and its alloys alone, the sizes were off by these amounts: static permittivity −11 to +27% (6 values); optical permittivity +9% (1 value).", "Laboratories differ by up to about half on these permittivities. Stiffnesses, piezoelectric constants, strained films and uncompensated vacancies weren't checked against measurements.", "Against denser k-meshes, in one or two doped cells, the semilocal permittivities, stiffnesses and e33 moved by 0.2% at most, and the shears' e by under 2%, but the one k-point splits tetragonal HfO2's two equal principal values by up to 6%.", "In 16 polar cells VASP, along our DFT code's patterns of shifts, differed on average by 2.9% in the ions' part of ε33, 3.7% in e33 and 0.6% in C33.", "In 3 doped hafnias, the standard deviation between two or three quasi-random arrangements was 0 to 2% in the monoclinic phase's mean static permittivity, 1 to 5% in the polar one's, 18 to 39% in the tetragonal one's and 7 to 43% in e33.", "In 5 doped zirconias, the standard deviation between two or three quasi-random arrangements was 0 to 1% in the monoclinic phase's mean static permittivity, 1 to 10% in the polar one's, 2 to 7% in the tetragonal one's and 3 to 32% in e33."], "doubts": ["Some of these results are doubtful; see the notes after them."], "phases": {"polar orthorhombic (Pca2₁)": {"mean_static_permittivity": {"r²SCAN+rVV10": 23.1, "r²SCAN": 24.1, "PBEsol": 24.6, "LDA": 23.0}, "static_permittivity_normal_to_the_film": {"r²SCAN+rVV10": 23.3, "r²SCAN": 24.3, "PBEsol": 24.7, "LDA": 23.2}, "static_permittivity_11_22_33": {"r²SCAN+rVV10": [20.2, 24.8, 24.4], "r²SCAN": [20.5, 26.2, 25.7], "PBEsol": [21.5, 26.8, 25.4], "LDA": [20.6, 25.0, 23.3]}, "mean_optical_permittivity": {"r²SCAN+rVV10": 4.72, "r²SCAN": 4.69, "PBEsol": 5.12, "LDA": 5.15}, "e33_C_per_m2": {"r²SCAN+rVV10": -1.67, "r²SCAN": -1.73, "PBEsol": -1.6, "LDA": -1.59}, "e31_C_per_m2": {"r²SCAN+rVV10": -2.83, "r²SCAN": -3.48, "PBEsol": -2.76, "LDA": -2.13}, "e32_C_per_m2": {"r²SCAN+rVV10": -1.82, "r²SCAN": -1.94, "PBEsol": -1.77, "LDA": -1.62}, "e15_C_per_m2": {"r²SCAN+rVV10": -0.54, "r²SCAN": -0.67, "PBEsol": -0.53, "LDA": -0.39}, "e24_C_per_m2": {"r²SCAN+rVV10": 0.54, "r²SCAN": 0.5, "PBEsol": 0.59, "LDA": 0.64}, "d33f_pm_per_V": {"r²SCAN+rVV10": -2.53, "r²SCAN": -2.67, "PBEsol": -2.49, "LDA": -2.22}, "C11_C22_C33_GPa": {"r²SCAN+rVV10": [301, 385, 383], "r²SCAN": [247, 380, 380], "PBEsol": [290, 367, 366], "LDA": [351, 387, 383]}, "C23_C13_C12_GPa": {"r²SCAN+rVV10": [115, 74, 108], "r²SCAN": [112, 54, 89], "PBEsol": [113, 76, 107], "LDA": [122, 100, 132]}, "C44_C55_C66_GPa": {"r²SCAN+rVV10": [95, 79, 127], "r²SCAN": [93, 68, 119], "PBEsol": [88, 73, 119], "LDA": [93, 86, 131]}, "gap_eV": {"r²SCAN+rVV10": 4.94, "r²SCAN": 4.98, "PBEsol": 4.35, "LDA": 4.31, "HSE06": 6.11}, "lattice_constants_A": {"r²SCAN+rVV10": [5.336, 5.024, 5.063], "r²SCAN": [5.352, 5.037, 5.08], "PBEsol": [5.333, 5.023, 5.06], "LDA": [5.286, 4.981, 5.013]}, "what_explains_them_in_r²SCAN+rVV10": {"angles_deg": [92.0, 90.0, 90.0], "volume_per_cation_site_A3": 33.91, "density_g_per_cm3": 10.307, "by_element": {"Hf": {"coordination": 6.7, "bond_A": 2.141, "bader_charge_e": 2.73, "mean_born_charge_e": 5.2, "shift_against_O_pm_per_MV_per_cm": 0.8, "shift_against_O_pm_per_percent_of_strain": -1.16}, "O": {"coordination": 3.4, "bond_A": 2.141, "bader_charge_e": -1.37, "mean_born_charge_e": -2.6}}, "mean_stress_in_the_plane_GPa": 7.2, "anions'_mean_polar_shift_A": 0.268, "effective_polar_frequency_per_cm": 289, "ions'_part_of_the_permittivity_33": {"linear": 19.7, "between fields of ±1 MV/cm": 19.7}, "with_the_ions_clamped": {"e33_C_per_m2": 0.61, "C33_GPa": 434}, "ions'_part_of_e33_C_per_m2": {"linear": -2.28, "between strains of ±0.5%": -2.28}}}, "tetragonal (P4₂/nmc)": {"orientation": "It has its fourfold axis in the film's plane.", "mean_static_permittivity": {"r²SCAN+rVV10": 28.3, "r²SCAN": 28.8, "PBEsol": 29.5, "LDA": 28.6}, "static_permittivity_normal_to_the_film": {"r²SCAN+rVV10": 35.7, "r²SCAN": 38.0, "PBEsol": 37.7, "LDA": 33.9}, "static_permittivity's_principal_values": {"r²SCAN+rVV10": [17.4, 31.9, 35.7], "r²SCAN": [17.6, 30.7, 38.0], "PBEsol": [18.6, 32.3, 37.7], "LDA": [18.2, 33.7, 33.9]}, "mean_optical_permittivity": {"r²SCAN+rVV10": 4.68, "r²SCAN": 4.66, "PBEsol": 5.08, "LDA": 5.11}, "gap_eV": {"r²SCAN+rVV10": 4.79, "r²SCAN": 4.82, "PBEsol": 4.19, "LDA": 4.14, "HSE06": 5.95}, "lattice_constants_A": {"r²SCAN+rVV10": [5.336, 5.034, 5.034], "r²SCAN": [5.352, 5.046, 5.046], "PBEsol": [5.333, 5.031, 5.031], "LDA": [5.286, 4.989, 4.988]}, "share_of_Hf_and_Zr_with_eight_bonds_of_those_that_vacancies_allow": {"r²SCAN+rVV10": 0.0, "r²SCAN": 0.0, "PBEsol": 0.0, "LDA": 0.0}, "what_explains_them_in_r²SCAN+rVV10": {"angles_deg": [92.3, 90.0, 90.0], "volume_per_cation_site_A3": 33.77, "density_g_per_cm3": 10.35, "by_element": {"Hf": {"coordination": 6.1, "bond_A": 2.115, "bader_charge_e": 2.73, "mean_born_charge_e": 5.17, "shift_against_O_pm_per_MV_per_cm": 1.26}, "O": {"coordination": 3.1, "bond_A": 2.117, "bader_charge_e": -1.37, "mean_born_charge_e": -2.59}}, "mean_stress_in_the_plane_GPa": 3.1, "anions'_mean_tetragonal_shift_along_a_b_c_A": [0.34, 0.0, 0.0], "effective_polar_frequency_per_cm": 253, "ions'_part_of_the_permittivity_33": {"linear": 29.0, "between fields of ±1 MV/cm": 29.2}}}, "monoclinic (P2₁/c)": {"orientation": "It has its long axis (when stress-free) at about 45° to the film's normal, its twofold axis in the film's plane and the normal within its obtuse angle.", "mean_static_permittivity": {"r²SCAN+rVV10": 19.2, "r²SCAN": 19.5, "PBEsol": 19.9, "LDA": 19.1}, "static_permittivity_normal_to_the_film": {"r²SCAN+rVV10": 20.8, "r²SCAN": 21.0, "PBEsol": 21.4, "LDA": 20.4}, "static_permittivity's_principal_values": {"r²SCAN+rVV10": [16.8, 19.8, 20.9], "r²SCAN": [16.7, 20.5, 21.2], "PBEsol": [17.2, 20.9, 21.7], "LDA": [16.8, 19.7, 20.8]}, "mean_optical_permittivity": {"r²SCAN+rVV10": 4.78, "r²SCAN": 4.75, "PBEsol": 5.19, "LDA": 5.21}, "gap_eV": {"r²SCAN+rVV10": 4.76, "r²SCAN": 4.73, "PBEsol": 4.11, "LDA": 4.13, "HSE06": 5.88}, "lattice_constants_A": {"r²SCAN+rVV10": [5.336, 5.012, 4.895], "r²SCAN": [5.352, 5.035, 4.902], "PBEsol": [5.333, 5.016, 4.888], "LDA": [5.286, 4.963, 4.853]}, "what_explains_them_in_r²SCAN+rVV10": {"angles_deg": [94.2, 90.0, 90.0], "volume_per_cation_site_A3": 32.64, "density_g_per_cm3": 10.71, "by_element": {"Hf": {"coordination": 6.7, "bond_A": 2.123, "bader_charge_e": 2.72, "mean_born_charge_e": 5.17, "shift_against_O_pm_per_MV_per_cm": 0.51}, "O": {"coordination": 3.4, "bond_A": 2.12, "bader_charge_e": -1.36, "mean_born_charge_e": -2.58}}, "mean_stress_in_the_plane_GPa": -4.1, "effective_polar_frequency_per_cm": 333, "ions'_part_of_the_permittivity_33": {"linear": 14.5, "between fields of ±1 MV/cm": 14.5}}}}, "changes": {"from": "HfO2, as a (011) film at 0% biaxial strain", "the polar phase's static permittivity normal to the film": {"r²SCAN+rVV10": 1.2, "r²SCAN": 1.5, "PBEsol": 1.3, "LDA": 1.1, "methods_agree_on_the_sign": "yes"}, "the polar phase's e33, in C/m²": {"r²SCAN+rVV10": -0.27, "r²SCAN": -0.45, "PBEsol": -0.26, "LDA": -0.12, "methods_agree_on_the_sign": "yes"}, "the polar phase's d33 with its plane clamped, in pm/V": {"r²SCAN+rVV10": -1.08, "r²SCAN": -1.3, "PBEsol": -1.16, "LDA": -0.91, "methods_agree_on_the_sign": "yes"}, "the tetragonal phase's static permittivity normal to the film, with its fourfold axis in the film's plane": {"r²SCAN+rVV10": -132.5, "r²SCAN": -270.4, "PBEsol": -148.5, "LDA": -71.1, "methods_agree_on_the_sign": "yes"}}, "r²SCAN+rVV10_structure_of_the_polar_phase": {"cell_A": [[10.671, 0.0, 0.0], [0.0, 10.048, -0.165], [0.0, -0.19, 10.124]], "fractional_positions": {"Hf": "0.9826 0.9917 0.0006; 0.9826 0.9917 0.5006; 0.0159 0.7583 0.7494; 0.0159 0.7583 0.2494; 0.9826 0.4917 0.0006; 0.9826 0.4917 0.5006; 0.0159 0.2583 0.7494; 0.0159 0.2583 0.2494; 0.7674 0.9917 0.7506; 0.7674 0.9917 0.2506; 0.7341 0.7582 0.9994; 0.7341 0.7582 0.4994; 0.7674 0.4917 0.7506; 0.7674 0.4917 0.2506; 0.7341 0.2582 0.9994; 0.7341 0.2582 0.4994; 0.4826 0.9917 0.0006; 0.4826 0.9917 0.5006; 0.5159 0.7583 0.7494; 0.5159 0.7583 0.2494; 0.4826 0.4917 0.0007; 0.4826 0.4917 0.5006; 0.5159 0.2583 0.7494; 0.5159 0.2583 0.2494; 0.2674 0.9917 0.7506; 0.2674 0.9917 0.2506; 0.2341 0.7582 0.9994; 0.2341 0.7582 0.4994; 0.2674 0.4917 0.7506; 0.2674 0.4917 0.2506; 0.2341 0.2582 0.9994; 0.2341 0.2582 0.4994", "O": "0.8629 0.8576 0.8753; 0.8871 0.8577 0.6253; 0.8629 0.8576 0.3753; 0.8871 0.8576 0.1253; 0.9334 0.5925 0.8224; 0.8166 0.5925 0.5723; 0.9334 0.5925 0.3224; 0.8166 0.5925 0.0723; 0.8629 0.3576 0.8753; 0.8871 0.3577 0.6253; 0.8629 0.3576 0.3753; 0.8871 0.3577 0.1253; 0.9334 0.0925 0.8224; 0.8166 0.0925 0.5723; 0.9334 0.0925 0.3224; 0.8166 0.0925 0.0723; 0.6138 0.8943 0.8766; 0.6362 0.8943 0.6266; 0.6138 0.8943 0.3766; 0.6362 0.8943 0.1266; 0.6819 0.6596 0.8202; 0.5681 0.6596 0.5703; 0.6819 0.6596 0.3202; 0.5681 0.6596 0.0703; 0.6138 0.3943 0.8766; 0.6362 0.3943 0.6266; 0.6138 0.3943 0.3766; 0.6362 0.3943 0.1266; 0.6819 0.1596 0.8202; 0.5681 0.1596 0.5703; 0.6819 0.1596 0.3202; 0.5681 0.1596 0.0703; 0.3629 0.8576 0.8753; 0.3871 0.8577 0.6253; 0.3629 0.8576 0.3753; 0.3871 0.8577 0.1253; 0.4334 0.5925 0.8224; 0.3166 0.5925 0.5723; 0.4334 0.5925 0.3224; 0.3166 0.5925 0.0723; 0.3629 0.3576 0.8753; 0.3871 0.3577 0.6253; 0.3629 0.3576 0.3753; 0.3871 0.3577 0.1253; 0.4334 0.0925 0.8224; 0.3166 0.0925 0.5723; 0.4334 0.0925 0.3224; 0.3166 0.0925 0.0723; 0.1138 0.8943 0.8766; 0.1362 0.8943 0.6266; 0.1138 0.8943 0.3766; 0.1362 0.8943 0.1266; 0.1819 0.6596 0.8202; 0.0681 0.6596 0.5703; 0.1819 0.6596 0.3202; 0.0681 0.6596 0.0703; 0.1138 0.3943 0.8766; 0.1362 0.3943 0.6266; 0.1138 0.3943 0.3766; 0.1362 0.3943 0.1266; 0.1819 0.1596 0.8202; 0.0681 0.1596 0.5703; 0.1819 0.1596 0.3202; 0.0681 0.1596 0.0703"}}, "notes_on_the_results": {"doubts": ["In every method the tetragonal cell has distorted with the cell's own period, and only 0% of the Hf and Zr that could have eight bonds keep them. That can halve its permittivity."]}, "run_times": ["one phase's search with PET-MAD, and its r²SCAN+rVV10 relaxations in our DFT code, 3 runs (96 atoms): 83 to 106 s each on 4 vCPUs (AMD EPYC).", "one phase's r²SCAN+rVV10 relaxations in our DFT code as a clamped film, with starts and steps from PET-MAD, 3 runs (96 atoms): 83 to 516 s each on 4 vCPUs (AMD EPYC).", "r²SCAN+rVV10 relaxations and responses to fields and strains, for 3 phases, in our DFT code (96 atoms): 6,358 s on 16 vCPUs (AMD EPYC).", "the phases relaxed again in r²SCAN, in our DFT code, with steps from PET-MAD (96 atoms): 244 s on 8 vCPUs (AMD EPYC).", "r²SCAN relaxations and responses to fields and strains, for 3 phases, in our DFT code (96 atoms): 1,833 s on 16 vCPUs (AMD EPYC).", "the phases relaxed again in PBEsol, in our DFT code, with steps from PET-MAD (96 atoms): 322 s on 8 vCPUs (Intel Xeon).", "PBEsol relaxations and responses to fields and strains, for 3 phases, in our DFT code (96 atoms): 1,183 s on 16 vCPUs (AMD EPYC).", "the phases relaxed again in LDA, in our DFT code, with steps from PET-MAD (96 atoms): 466 s on 8 vCPUs (Intel Xeon).", "LDA relaxations and responses to fields and strains, for 3 phases, in our DFT code (96 atoms): 1,540 s on 16 vCPUs (AMD EPYC).", "HSE06 single points in our DFT code, with a search for lower electronic states (96 atoms): 1,391 s on 16 vCPUs (AMD EPYC)."]}